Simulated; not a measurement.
{"formula": "SrCa2Zn", "space_group": "Pnma", "property": "relaxed structure and formation energy", "method": {"name": "r²SCAN", "program": "dft", "known_error": "On alloys and other crystals with few anions or none in our tests, it missed measured formation enthalpies by 0.05 eV per atom and volumes by 1.5% on average. Its competing phases and elements may have used any of our builds. Put on one zero, their energies agreed within 0.13 meV per atom in nine of ten, but about one magnetic run in fifty ended in another state."}, "notes": ["A learned potential took the relaxation's first steps, and DFT finished it. No distortion of lower symmetry was looked for, except any that an order of spins or orbitals brings, so the crystal may be unstable against one.", "The hull is built from a list of measured and predicted phases of these elements, in the same method. Most of those were relaxed by a learned potential and then loosely by DFT, which in a few left the potential's cell as it was.", "The states at the Fermi level are averaged over about 0.1 eV.", "The formation energy is relative to fcc Sr (ferromagnetic in r²SCAN, unlike the real metal; the moments lower that metal by about 8 meV per Sr atom), fcc Ca and hcp Zn."], "caution": "Some of these results are doubtful; see the notes after them.", "structure": {"cell": {"a": 8.222, "b": 10.552, "c": 6.869}, "sites": [["Sr", "4c", 0.032, 0.25, 0.1307], ["Ca", "8d", 0.1723, 0.0636, 0.6575], ["Zn", "4c", 0.3845, 0.25, 0.9179]], "relaxed_in": "r²SCAN", "before_relaxation": {"source": "a calculated one from the Alexandria database", "space_group": "Pnma", "cell": {"a": 8.382, "b": 10.312, "c": 6.842}, "sites": [["Sr", "4c", 0.033, 0.25, 0.1268], ["Ca", "8d", 0.1753, 0.0611, 0.6475], ["Zn", "4c", 0.3848, 0.25, 0.9171]]}}, "values": {"formation_energy_eV_per_atom": -0.108, "energy_above_hull_meV_per_atom": 23, "cohesive_energy_eV_per_atom": 1.97, "band_gap_eV": 0.0, "states_at_fermi_level_per_eV_per_atom": 0.82, "unenhanced_sommerfeld_coefficient_mJ_per_K2_per_mol_of_atoms": 1.94, "density_g_per_cm3": 2.6, "volume_Å3_per_atom": 37.25, "magnetic_order": "antiferromagnetic", "kind_of_order_is_decided_in_this_method": false, "net_moment_μB_per_formula_unit": 0.0, "dimensions_of_bonding": 3, "is_polar": false, "nearest_neighbours_Å": {"Ca–Zn": 3.12, "Sr–Zn": 3.25}, "neighbours": {"Sr": "3 Zn (1 at 3.25, 1 at 3.33 and 1 at 3.96 Å, the nearest two 138° apart) and 8 Ca at 3.97 to 4.11 Å", "Ca": "3 Zn (1 at 3.12, 1 at 3.18 and 1 at 3.73 Å, the nearest two 97° apart), 4 Ca (1 at 3.81, 2 at 3.90 and 1 at 3.93 Å) and 4 Sr at 3.97 to 4.11 Å", "Zn": "6 Ca (2 at 3.12, 2 at 3.18 and 2 at 3.73 Å) and 3 Sr (1 at 3.25, 1 at 3.33 and 1 at 3.96 Å)"}, "lowest_mixture_of_other_formulas": [{"formula": "Ca5Zn3", "space_group": "I4/mcm", "share_of_atoms": 0.5, "formation_energy_eV_per_atom": -0.191, "structure_is_from": "the Materials Project"}, {"formula": "Sr2Ca", "space_group": "P-3m1", "share_of_atoms": 0.375, "formation_energy_eV_per_atom": -0.01, "structure_is_from": "our own calculations"}, {"formula": "CaZn", "space_group": "Pnma", "share_of_atoms": 0.125, "formation_energy_eV_per_atom": -0.252, "structure_is_by_analogy": true}], "energy_above_that_mixture_meV_per_atom": 23}, "notes_on_the_results": {"notes": ["Another structure of this formula, one from Alexandria in space group P4mm, lies 10 meV per atom above the crystal.", "The magnetic order is undecided, since the lowest states are too close to rank with confidence. DFT often gives a metal weak moments that the real one lacks, so this one's may not be real.", "In its magnetic order, a distortion strains the crystal by up to 0.6% and shifts atoms by up to 0.04 Å, which is averaged out in the structure that is given."]}, "run_times": {"relaxation_and_ground_state": ["The learned potential PET-MAD, first guess at the structure, which DFT may not use (16 atoms): 9 s on 4 vCPUs (Intel Xeon).", "r²SCAN single point, 2 runs (16 atoms): 27 s (60 k-points, light settings) and 80 s (24 k-points, spin-polarised) on 4 vCPUs (Intel Xeon).", "r²SCAN single point, 23 runs (spin-polarised, light settings): from 22 s (16 atoms, 72 k-points) to 3.9 min (32 atoms, 32 k-points) on 16 vCPUs (Intel Xeon), summing to 34 min.", "r²SCAN relaxation, 6 runs (spin-polarised): from 1.7 min (16 atoms, 180 k-points, 2 steps) to 8.8 min (32 atoms, 48 k-points, 9 steps) on 16 vCPUs (Intel Xeon), summing to 24 min.", "r²SCAN single point with band energies (32 atoms, 90 k-points, bands at 96 k-points, spin-polarised): 6.6 min on 16 vCPUs (Intel Xeon).", "Together these used 18 vCPU-hours."]}}